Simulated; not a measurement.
{"formula": "CeZr4S8", "space_group": "R-3m", "property": "band gap", "method": {"name": "HSE06, without phonons or spin–orbit coupling", "program": "dft", "known_error": "In our tests HSE06 left no gap in two magnets that are measured to have one of about 1 eV or more."}, "notes": ["The calculation keeps the crystal's symmetry, so it could miss a gap that needs orbitals or charges to order, or atoms to pair.", "The remaining notes are on the crystal's structure and ground state.", "r²SCAN leaves the 4f electron of trivalent Ce at the Fermi level, which can make an insulator a metal. A partly filled 4f shell has several states in r²SCAN, and a calculation can end in one that is up to 0.1 eV per atom above the lowest.", "r²SCAN can give a metal moments that are too large, or that the real one lacks, and can choose the wrong order."], "caution": "Some of these results are doubtful; see the notes after them.", "structure": {"cell": {"a": 7.306, "c": 19.995}, "sites": [["Ce", "3a", 0, 0, 0], ["Zr", "3b", 0, 0, 0.5], ["Zr", "9d", 0.5, 0, 0.5], ["S", "6c", 0, 0, 0.2395], ["S", "18h", 0.1642, 0.8358, 0.5763]], "relaxed_in": "r²SCAN", "starting_structure": "a calculated one from the Alexandria database"}, "values": {"band_gap_eV": 0.0}, "ground_state": {"method": "r²SCAN", "program": "dft", "energy_above_hull_meV_per_atom": 15, "band_gap_eV": 0.0, "magnetic_order": "antiferromagnetic", "kind_of_order_is_decided_in_this_method": false}, "notes_on_the_results": {"notes": ["HSE06's state is the lower of two that were found with the d or f orbitals filled differently, by 4 meV per atom.", "The remaining notes are on the crystal's structure and ground state.", "The magnetic order is undecided, since the lowest states are too close to rank with confidence."]}, "run_times": {"this_property": ["HSE06 single point with band energies, 2 runs (26 atoms, 32 k-points, bands at 2 k-points, spin-polarised): 7.8 to 9.9 min each on 32 vCPUs (Intel Xeon).", "PBEsol+U single point, 4 runs (26 atoms, 4 k-points, spin-polarised): 13 s to 4.3 min each on 4 vCPUs (Intel Xeon), summing to 7.4 min.", "PBEsol+U search for the lowest filling of the orbitals (26 atoms, 4 k-points, spin-polarised, light settings): 32 s on 4 vCPUs (Intel Xeon).", "Together these used 10 vCPU-hours."]}}